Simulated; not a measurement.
{"film": "Ru", "face": "Ru(10-15)", "precursor": "Ru(cymene)(chd)", "co_reactants": ["NH3"], "abbreviations": {"cymene": "p-cymene, C10H14", "chd": "1,3-cyclohexadiene, C6H8", "C6H6": "benzene, C6H6"}, "about": "A calculated cycle of thermal atomic layer deposition (ALD), in growth on one face of the film itself, so it says nothing of nucleation on another material. Its values are calculated, and use a measurement only where they say so. The precursor and the process may never have been tried, and volatility wasn't calculated. * marks an adsorbed species, (g) a gas and (s) a solid. Formulas show which atoms are joined, and no multiple bonds.", "caveat": "In rev-vdW-DF2's tests of this slab with Cl, CO and an adatom, a finer k-mesh than the energies' moved an energy of adsorption by up to 0.01 eV (0.6%), a wider cell (where the site was the same) by 0.01 eV (0.6%), and more held layers by 0.13 eV (7.0%), where the percentages are of those energies' mean size.", "series": ["Thermal ALD on Ru(10-15) with NH3, in which the metal's precursor changes", "Thermal ALD on Ru(10-15) from Ru(cymene)(chd), in which the co-reactant changes", "Thermal ALD from Ru(cymene)(chd) and NH3, in which the film or its face changes"], "conditions": "Ru(cymene)(chd) at 10 Pa for 2 s, then NH3 at 100 Pa for 10 s, each followed by 5 s in vacuum.", "method": {"slab": "The slab was cut from the crystal at rev-vdW-DF2's lattice (a = 2.711, c = 4.276 Å), and is 7.2 Å thick, with its lowest 50% of atoms held. It has narrow (0001) terraces, between steps of both close-packed sorts.", "dft": "Plane-wave PAW DFT in our DFT code. Each adsorbed fragment and each step was calculated alone on a slab about 11 to 14 Å wide. Learned potentials proposed poses and paths, and rev-vdW-DF2 gave the structures and the adsorbates' harmonic vibrations. r²SCAN+rVV10, optB88-vdW and RPBE are single points on those. optB88-vdW is close kin to rev-vdW-DF2, so their agreement shows little. RPBE has no dispersion, and can leave a molecule unbound on those structures, which acts as a false barrier to its landing, so its kinetics means little for bulky precursors.", "network": "The steps were listed by rule: the loss of each ligand, the scissions of small fragments, chosen transfers of H and of ligands, and the ways to volatile products. A step outside that list may be faster. A metal complex or silane that any of our cycles doses is taken only in the pose in which it lands, even where a step makes it on the face. Some have a form that is lower by 0.2 to about 2 eV, so such a step can be far too slow. A larger ligand breaks down only by the one or two routes that a rough search with the learned potential PET-MAD found easiest, and takes H in one order. That choice matters: for one Ru precursor, adding other cycles' carbon fragments cut the growth 7 to 600 times, and the precursor's own deposition thousands of times.", "rates": "Harmonic transition-state theory, on the adsorbates' own modes less a saddle's lowest, with those under 50 cm⁻¹ raised to that, and ideal gases with their full entropy. There's no tunnelling, and equivalent paths count once. Diffusion and a molecule's landing in its adsorbed state are assumed to have no barrier. An atom joins or leaves a solid, with no barrier, as a bare adatom. On a flat face a lone one usually lies well above the solid, so the last ligand may leave more easily at a real step or island. A metal atom can also do so with one of the face's O, as at a kink, and in a further run with one halogen. Either can give etching, which may or may not be real. Where DFT's layers of a compound film's own elements, or of Al or Zn, gather into islands, atoms also pass straight between those and the solids, which can speed etching as well as growth, though a step's values are a lone adatom's. Other atoms first have to leave theirs.", "simulation": "Our own mean-field rate equations, with 15 sites a nm² and nothing fitted to measurements, ran from the clean face for up to 100 cycles. Residues can go on building up for thousands, so even a growth that isn't marked as still changing may later fall, or stop. By-products never return, one with a metal, Si or B but no C or H leaves no faster than its vapour pressure in that functional allows (where it isn't also a reactant, and the calculated solids and 100 Pa of O2 can make it up; RPBE's is often many powers of ten above the others', and can give false etching), and the face keeps its structure. In a cycle, residues stay on top and block the face, and a solid that their chemical potentials favour is only noted. The precursor was also run by itself, on the steps that all its cycles on this face share, and once more with its metal's carbides, nitrides, oxides and phosphides free to grow and one atomic layer of the film within reach. Any carbon of its own can also become graphite, with no barrier, in a third such run, and in no other. In those three its own O, and its N except on a nitride, are crowded as its other fragments are. No other solid has a surface of its own, so the model can miss the growth of an oxide that ends a real window. The cycles ended sooner only where they repeated exactly, or were very slow to integrate. Any others are marked as still changing if their deposit varied by over 5% plus 0.005 atoms a nm² in the last 30, unless they swing. A swing's mean can depend on the time steps. Bare foreign adatoms that are under 1e-20 a site name no solid, unless the face also holds islands of them, or bare carbon chains.", "crowding": "A fragment's binding weakens as in DFT's layers of it, or of one with the same two or more atoms other than H, and steeply beyond the densest, which a small cell can make too sharp for a large ligand. Any other, and NH3, is raised by the layer's spreading pressure times its van der Waals footprint, and if it's volatile by at most its binding. Any attraction in DFT's layers is left out, unless single atoms gather into islands. A gas with a calculated vapour pressure counts as volatile above 1e-4 Pa, a sharp switch that can itself start or stop the growth. Only this cycle's own layers lend their curves, so another cycle on this face may crowd the same fragment differently. A molecule that may lie on top of the layer takes almost no room, so one that evaporates slowly can pile up past a layer. A metal complex's saddle is raised as its reactants are, and any other by the mean of its two sides. There are no hydrogen bonds between unlike species, so NH3 and H2O are hindered too much. In 5678 of our rev-vdW-DF2 calculations of a fragment or a saddle in a layer of another, made after this rule was chosen, the mean rise was 0.52 eV, and 0.80 eV by this rule, whose mean error was 0.50 eV (77% of the rises' mean size). 40% of those layers were of O, CO, Cl or F, and 75% on pure metals. A full layer can jam, since a step's products need their whole size in it, which can give a false lack of growth. Growth can be very sensitive to those sizes: making one residue 7% smaller cut one cycle's a hundredfold, and giving fragments that differ only in H their own sizes, in place of one, moved some onsets by over 200 K, in several functionals alike. The model also assumes that H crowds only H, that bare metal atoms crowd only each other, that a co-reactant's own O, N, halogen, Si, B, Al or Zn species crowd only each other (but for O beside a halide or oxide precursor), and that all the rest crowd each other. In DFT's layers those groups do crowd each other. The assumption stands in for a real layer's defects and for reactions on top of it, so the groups' amounts can add up to more than a real face holds. One further run has a single group. Where a layer was calculated in two cells, and its lone fragment binds more strongly in the wider one than in the narrower, that gain is left out, as is any smaller repulsion."}, "checks_against_measurements": ["This model missed our pass mark against published processes (70% of each outcome right, and temperatures within 50 K, better than guessing their median and 75% in order). So did an earlier version, whose cases guided its changes. It ran at its own doses, on flat faces, and is fitted to no case, but wasn't built blind to any. Growth counted, self-limited or not, at any temperature that the paper tried, unless one foreign solid stayed favoured. The figures are rev-vdW-DF2's. Its new cases are too few for a pass. Of 6 processes that grew the metal, it grew it in 3, but all of those are just old cases with one more dose. In 6 that grew an oxide or a nitride, it grew no metal, but nothing else either. For 7 precursors, its temperatures of decomposition were a mean 219 K from the published ones (42% of the absolute temperature; +162 K with its sign), or 120 K (23%; +40 K) if their carbon can become graphite, against 85 K for guessing their median. Many of the published ones are only upper bounds, and one is disputed. On the old cases, which are no test of the changes, it grew the metal in 19 of the 24 that did (RPBE in 4, and rev-vdW-DF2 in 2 if every adsorbate crowds every other), and wrongly in 3 of the 11 that didn't. It was off by 78 K (16%; +58 K) in 18 lowest reported temperatures of growth, against 47 K for guessing, and by 267 K (50%; +255 K) in 8 of decomposition, or 126 K (24%; +37 K) with graphite, against 86 K. Temperatures outside 50 to 650 °C count as those ends, and without graphite 9 of the 15 precursors didn't decompose below 650 °C. Most of the processes that grew the metal burn the ligands of Ru, Rh or Ir, and none confirms the model's growth from a chloride, or of a silicide or an aluminide.", "Against the tabulated enthalpies of 26 whole reactions of 12 precursors (halides, carbonyls and RuO₄), for each molecule of precursor, the mean absolute error was 1.57 eV (47% of the mean size) in rev-vdW-DF2, 1.59 (47%) in r²SCAN+rVV10, 1.94 (57%) in optB88-vdW and 1.76 (52%) in RPBE. Every one was too far uphill in every method, so the methods' spread doesn't show this error. VASP repeated three of them in all but RPBE, and was a further 0.05 to 0.36 eV uphill (2% to 13% of the error). In rev-vdW-DF2, 93 differences between them of over 0.3 eV (5.1 on average) were 15% off, and 95% had the right sign. So rev-vdW-DF2 missed our pass mark (0.5 eV and 15%). For 3 that burn two precursors' ligands, the mean absolute error was 5.53 eV (8.9% of the mean size) in rev-vdW-DF2, 4.46 (7.1%) in r²SCAN+rVV10, 5.67 (9.1%) in optB88-vdW and 4.88 (7.8%) in RPBE. So rev-vdW-DF2 missed our pass mark (the same).", "Against 15 barriers of small molecules on Ru, Rh, Ir and NiAl, derived from measurements (three are those of functionals that match molecular beams, one of them RPBE), the mean absolute error was 0.41 eV (46% of the mean size) in rev-vdW-DF2, 0.50 (55%) in r²SCAN+rVV10, 0.35 (39%) in optB88-vdW and 0.16 (18%) in RPBE. On average rev-vdW-DF2 put the 7 from the gas 0.56 eV (77%) too low, the 5 splittings on the surface 0.29 eV (31%) too low and the 3 recombinations 0.28 eV (22%) too high. In rev-vdW-DF2, 29 differences between them of over 0.2 eV (0.87 on average) were 58% off, and 86% had the right sign. So rev-vdW-DF2 missed our pass mark (0.2 eV and 25%, with differences under 50% off and 85% right in sign). RPBE met it. Trends between faces are barely tested. No measured case had a halogen, a precursor or a large ligand, or was on Mo or a silicide.", "Against 9 binding energies of H, O and small molecules on Ru, Rh and Ir, derived from measurements, the mean absolute error was 0.33 eV (29% of the mean size) in rev-vdW-DF2, 0.49 (43%) in r²SCAN+rVV10, 0.33 (29%) in optB88-vdW and 0.29 (25%) in RPBE. In rev-vdW-DF2, all of them were too strong. RPBE's error is mostly that of NH₃ and two alkanes, which it binds too weakly or not at all. In rev-vdW-DF2, 7 differences between them of over 0.2 eV (0.61 on average) were 25% off, and 100% had the right sign. So rev-vdW-DF2 missed our pass mark (0.2 eV and 25%, with differences under 50% off and 85% right in sign). Trends between faces are barely tested. No measured case had a halogen, a precursor or a large ligand, or was on Mo or a compound."], "this_network": {"fragments": 92, "steps": {"with a saddle": 116}, "layers": 13}, "how_steps_are_given": "All are for the bare face, and count from reactants that lie apart, so crowding changes them. A rate is the constant times each reactant's coverage, and a landing's is for one site at its dose's pressure. The bonds and the prefactor are rev-vdW-DF2's, and the prefactor goes with the electronic barrier at 300 °C. The lists of fastest steps rank only scissions, chosen transfers and desorption, and not additions or most other reverse steps, which may be faster.", "cycle": {"simulation": "rev-vdW-DF2's at 325 °C", "outcome": "self-limited growth, with solid C favoured", "its last cycle's balance for each Ru atom, to two figures, without traces but with side reactions, which an endless supply of gas can make huge": "Ru(cymene)(chd)(g) + 29000 NH3(g) → Ru(s) + cyclo[C(C(CH2)(CH3))CHCHC(CH3)CHCH](g) + C6H6(g) + 44000 H2(g) + 15000 N2(g)", "doubt": "For its gases to leave at 325 °C, the model's crowding has to weaken their binding: cyclo[C(C(CH2)(CH3))CHCHC(CH3)CHCH]'s by at least 1.5 eV. On a real face they may stay, or react in another way.", "route": "One closed route along that cycle's net flows, for one unit of Ru. Others run beside it, so its net reaction needn't be the balance. On balance this route takes up no NH3.", "net": {"reaction": "Ru(cymene)(chd)(g) → Ru(s) + cyclo[C(C(CH2)(CH3))CHCHC(CH3)CHCH](g) + C6H6(g) + 2 H2(g)", "electronic energy, and free energy at 200, 300 and 400 °C with each gas at 1 bar, in eV": {"rev-vdW-DF2": [0.44, -2.15, -2.6, -3.04], "r²SCAN+rVV10": [0.73, -1.86, -2.31, -2.75], "optB88-vdW": [0.3, -2.3, -2.74, -3.19], "RPBE": [-0.09, -2.68, -3.13, -3.58]}, "agreement": "The functionals agree on the sign at 300 °C, where they differ by up to 0.82 eV, or 30% of its mean size.", "by_other_methods": {"about": "Enthalpy at 298 K, partly from measurement. The gases and the solid's free atoms are in each method, in Gaussians, with rev-vdW-DF2's vibrations. It has no spin–orbit coupling, whose lowering of a heavy atom would put deposition further downhill. No rate or simulation uses it. Against the tabulated enthalpies of 12 reductions of gaseous halides and oxides by H₂, the mean absolute error was 0.46 eV (20% of the mean size) in ωB97M-V, 0.55 (23%) in ωB97M(2) and 0.35 (15%) in CCSD(T). So ωB97M-V missed our pass mark (0.5 eV and 15%). On the 26 reactions by which the slabs' methods were checked, the mean absolute error was 0.72 eV (21% of the mean size) in ωB97M-V, 0.85 (25%) in ωB97M(2) and 0.32 (9.4%) in CCSD(T). On the 3 that burn ligands, the mean absolute error was 1.68 eV (2.7% of the mean size) in ωB97M-V, 1.68 (2.7%) in ωB97M(2) and 0.32 (2.1%) in CCSD(T) (on the 1 that gave a value). No scored case had Rh or Ir.", "enthalpy_at_25_°C_eV": {"CCSD(T)": 0.56, "ωB97M-V": -0.01, "ωB97M(2)": 0.96}}}, "doses": [{"dose": "Ru(cymene)(chd)", "sum": "Ru(cymene)(chd)(g) → Ru(s) + cyclo[C(C(CH2)(CH3))CHCHC(CH3)CHCH](g) + C6H6(g) + 2 H2(g)", "steps": [{"step": "Ru(cymene)(chd)(g) → Ru(cymene)(chd)*", "rev-vdW-DF2": [-5.67, 0.0, 3.7, 3.6, 3.6], "r²SCAN+rVV10": [-6.4, 0.0, 3.7, 3.6, 3.6], "optB88-vdW": [-5.51, 0.0, 3.7, 3.6, 3.6], "RPBE": [-2.05, 0.0, 3.7, 3.6, 3.6]}, {"step": "Ru(cymene)(chd)* → Ru(cyclo[CH2CHCHCHCHCH])(cymene)* + H*", "rev-vdW-DF2": [-0.57, 0.08, 13.0, 13.0, 13.0], "r²SCAN+rVV10": [-0.65, 0.05, 13.0, 13.1, 13.1], "optB88-vdW": [-0.54, 0.15, 12.3, 12.4, 12.4], "RPBE": [-0.55, 0.2, 11.8, 11.9, 12.1], "bonds_at_the_saddle": "C–H 1.37 Å", "log10_prefactor": 13.7}, {"step": "Ru(cyclo[CH2CHCHCHCHCH])(cymene)* → Ru(cymene)* + cyclo[CH2CHCHCHCHCH]*", "rev-vdW-DF2": [-0.61, 0.38, 8.8, 9.5, 10.1], "r²SCAN+rVV10": [-0.73, 0.43, 8.2, 9.0, 9.7], "optB88-vdW": [-0.62, 0.3, 9.6, 10.2, 10.6], "RPBE": [-0.77, 0.23, 10.4, 10.8, 11.2], "bonds_at_the_saddle": "Ru–C 3.14 Å", "log10_prefactor": 12.9}, {"step": "Ru(cymene)* → Ru(cyclo[C(CH(CH2)(CH3))CHCHC(CH3)CHCH])* + H*", "rev-vdW-DF2": [-0.36, 0.41, 9.9, 10.4, 10.9], "r²SCAN+rVV10": [-0.4, 0.46, 9.4, 10.0, 10.5], "optB88-vdW": [-0.36, 0.45, 9.5, 10.1, 10.6], "RPBE": [-0.36, 0.31, 11.0, 11.3, 11.6], "bonds_at_the_saddle": "C–H 1.49 Å", "log10_prefactor": 14.0}, {"step": "Ru(cyclo[C(CH(CH2)(CH3))CHCHC(CH3)CHCH])* → Ru* + cyclo[C(CH(CH2)(CH3))CHCHC(CH3)CHCH]*", "rev-vdW-DF2": [0.18, 4.2, 5.9, 7.0], "r²SCAN+rVV10": [0.2, 1.01, 3.5, 5.2, 6.5], "optB88-vdW": [0.18, 1.02, 3.3, 5.1, 6.3], "RPBE": [0.03, 2.0, 4.0, 5.4], "bonds_at_the_saddle": "Ru–C 3.01 Å", "log10_prefactor": 14.1}, {"step": "cyclo[C(CH(CH2)(CH3))CHCHC(CH3)CHCH]* → cyclo[C(C(CH2)(CH3))CHCHC(CH3)CHCH]* + H*", "rev-vdW-DF2": [-0.66, 0.33, 10.4, 10.8, 11.1], "r²SCAN+rVV10": [-0.75, 0.36, 10.0, 10.5, 10.8], "optB88-vdW": [-0.61, 0.44, 9.2, 9.8, 10.3], "RPBE": [-0.44, 0.65, 7.0, 8.0, 8.7], "bonds_at_the_saddle": "C–H 1.47 Å", "log10_prefactor": 13.7}, {"step": "cyclo[C(C(CH2)(CH3))CHCHC(CH3)CHCH]* → cyclo[C(C(CH2)(CH3))CHCHC(CH3)CHCH](g)", "rev-vdW-DF2": [4.01, 4.01, -22.7, -15.3, -10.1], "r²SCAN+rVV10": [4.55, 4.55, -28.5, -20.1, -14.2], "optB88-vdW": [3.84, 3.84, -20.9, -13.8, -8.8], "RPBE": [1.7, 1.7, 1.9, 5.0, 7.2], "log10_prefactor": 20.0}, {"step": "cyclo[CH2CHCHCHCHCH]* → C6H6* + H*", "rev-vdW-DF2": [-0.55, 0.32, 10.6, 10.9, 11.2], "r²SCAN+rVV10": [-0.59, 0.34, 10.3, 10.7, 11.0], "optB88-vdW": [-0.48, 0.42, 9.5, 10.0, 10.5], "RPBE": [-0.33, 0.55, 8.1, 8.9, 9.5], "bonds_at_the_saddle": "C–H 1.42 Å", "log10_prefactor": 13.7}, {"step": "C6H6* → C6H6(g)", "rev-vdW-DF2": [2.53, 2.53, -10.4, -5.7, -2.5], "r²SCAN+rVV10": [2.88, 2.88, -14.1, -8.8, -5.1], "optB88-vdW": [2.37, 2.37, -8.6, -4.2, -1.2], "RPBE": [0.93, 0.93, 6.7, 8.4, 9.5], "log10_prefactor": 16.6}, {"step": "2 H* → H2*, with no saddle by assumption", "times": "2", "note": "Many starts of H2* fell apart as they relaxed on the learned potential PET-MAD, so the simulation lets it split and rejoin with no saddle, beside any path that has one. DFT didn't test that.", "reaction_energy_eV": {"rev-vdW-DF2": 0.68, "r²SCAN+rVV10": 0.75, "optB88-vdW": 0.67, "RPBE": 0.64}}, {"step": "H2* → H2(g)", "times": "2", "rev-vdW-DF2": [0.61, 0.61, 7.9, 9.0, 9.7], "r²SCAN+rVV10": [0.76, 0.76, 6.3, 7.6, 8.5], "optB88-vdW": [0.55, 0.55, 8.5, 9.5, 10.1], "RPBE": [0.41, 0.41, 10.0, 10.7, 11.1], "log10_prefactor": 14.3}, {"step": "Ru* → Ru(s)", "reaction_energy_eV": {"rev-vdW-DF2": -0.42, "r²SCAN+rVV10": -0.42, "optB88-vdW": -0.39, "RPBE": -0.36}}]}]}, "competing_reactions": {"fastest_steps_of_each_reactant_and_ligand": {"Ru(cymene)(chd)*": [{"step": "Ru(cymene)(chd)* → Ru(cyclo[CH2CHCHCHCHCH])(cymene)* + H*", "values": "as above"}, {"step": "Ru(cymene)(chd)* → Ru(cymene)* + chd*", "rev-vdW-DF2": [-0.77, 0.48, 8.1, 9.1, 9.8], "r²SCAN+rVV10": [-0.89, 0.54, 7.6, 8.6, 9.4], "optB88-vdW": [-0.81, 0.39, 9.1, 9.9, 10.5], "RPBE": [-1.01, 0.23, 10.9, 11.4, 11.7], "bonds_at_the_saddle": "Ru–C 3.18 Å", "log10_prefactor": 13.4}, {"step": "Ru(cymene)(chd)* → Ru(cyclo[C(CH(CH2)(CH3))CHCHC(CH3)CHCH])(chd)* + H*", "rev-vdW-DF2": [0.08, 0.7, 6.4, 7.4, 8.2], "r²SCAN+rVV10": [-0.01, 0.65, 6.8, 7.8, 8.5], "optB88-vdW": [0.16, 0.8, 5.3, 6.5, 7.4], "RPBE": [0.28, 1.01, 3.0, 4.6, 5.8], "bonds_at_the_saddle": "C–H 1.56 Å", "log10_prefactor": 13.5}, {"step": "Ru(cymene)(chd)* → Ru(cymene)(chd)(g)", "rev-vdW-DF2": [5.67, 5.67, -42.0, -31.3, -23.8], "r²SCAN+rVV10": [6.4, 6.4, -49.8, -37.7, -29.3], "optB88-vdW": [5.51, 5.51, -40.3, -29.9, -22.6], "RPBE": [2.05, 2.05, -3.5, 0.5, 3.3], "log10_prefactor": 18.5}], "NH3*": [{"step": "NH3* + N* → NH2* + NH*", "rev-vdW-DF2": [-0.33, 0.78, 5.1, 6.3, 7.1], "r²SCAN+rVV10": [-0.29, 0.82, 4.7, 5.9, 6.8], "optB88-vdW": [-0.29, 0.83, 4.6, 5.9, 6.7], "RPBE": [-0.27, 0.97, 3.1, 4.6, 5.7], "bonds_at_the_saddle": "N–H 1.21 Å, N–H 1.41 Å", "log10_prefactor": 13.1}, {"step": "NH3* → NH2* + H*", "rev-vdW-DF2": [-0.58, 0.84, 4.9, 6.2, 7.1], "r²SCAN+rVV10": [-0.64, 0.86, 4.7, 6.0, 6.9], "optB88-vdW": [-0.56, 0.89, 4.4, 5.8, 6.8], "RPBE": [-0.51, 3.9, 5.3, 6.4], "bonds_at_the_saddle": "N–H 1.43 Å", "log10_prefactor": 13.6}, {"step": "NH3* + NH* → 2 NH2*", "rev-vdW-DF2": [-0.52, 0.98, 3.0, 4.5, 5.6], "r²SCAN+rVV10": [-0.55, 1.02, 2.5, 4.2, 5.3], "optB88-vdW": [-0.57, 0.93, 3.5, 5.0, 6.0], "RPBE": [-0.61, 1.01, 2.7, 4.3, 5.4], "bonds_at_the_saddle": "N–H 1.26 Å, H–N 1.35 Å", "log10_prefactor": 13.1}, {"step": "NH3* → NH3(g)", "rev-vdW-DF2": [1.35, 1.35, 1.7, 4.0, 5.6], "r²SCAN+rVV10": [1.48, 1.48, 0.3, 2.8, 4.6], "optB88-vdW": [1.33, 1.33, 1.9, 4.1, 5.7], "RPBE": [0.85, 0.85, 7.1, 8.4, 9.3], "log10_prefactor": 15.8}], "cymene*": [{"step": "cymene* → cyclo[C(CH(CH2)(CH3))CHCHC(CH3)CHCH]* + H*", "rev-vdW-DF2": [-0.39, 0.42, 9.8, 10.4, 10.8], "r²SCAN+rVV10": [-0.42, 0.48, 9.2, 9.9, 10.4], "optB88-vdW": [-0.37, 0.47, 9.3, 10.0, 10.4], "RPBE": [-0.42, 0.49, 9.1, 9.8, 10.3], "bonds_at_the_saddle": "C–H 1.52 Å", "log10_prefactor": 14.1}, {"step": "cymene* → cymene(g)", "rev-vdW-DF2": [2.9, 2.9, -11.4, -6.0, -2.2], "r²SCAN+rVV10": [3.42, 3.42, -16.9, -10.5, -6.1], "optB88-vdW": [2.76, 2.76, -9.9, -4.7, -1.2], "RPBE": [0.64, 0.64, 12.7, 13.1, 13.1], "log10_prefactor": 19.5}], "chd*": [{"step": "chd* → cyclo[CH2CHCHCHCHCH]* + H*", "rev-vdW-DF2": [-0.41, 0.24, 11.3, 11.6, 11.7], "r²SCAN+rVV10": [-0.49, 0.23, 11.4, 11.6, 11.8], "optB88-vdW": [-0.36, 0.32, 10.4, 10.8, 11.1], "RPBE": [-0.31, 0.35, 10.1, 10.6, 10.9], "bonds_at_the_saddle": "C–H 1.44 Å", "log10_prefactor": 13.6}, {"step": "chd* → chd(g)", "rev-vdW-DF2": [3.05, 3.05, -14.5, -8.9, -5.0], "r²SCAN+rVV10": [3.44, 3.44, -18.6, -12.3, -7.9], "optB88-vdW": [2.97, 2.97, -13.6, -8.1, -4.4], "RPBE": [1.6, 1.6, 0.9, 3.8, 5.8], "log10_prefactor": 17.9}]}, "the_precursor_alone": {"about": "One dose and purge of the precursor on the clean face at 400 °C, in rev-vdW-DF2's simulation.", "gases_given_off_less_taken_up_per_nm2": {"H2(g)": 12, "Ru(cymene)(chd)(g)": -1.9, "C6H6(g)": 0.82, "cyclo[C(C(CH2)(CH3))CHCHC(CH3)CHCH](g)": 0.54}, "left_on_each_nm2": {"CCHCHCC*": 1.8, "CC(C)CHCHCC*": 0.95, "cyclo[C(C(C)(CH2))CCC(CH2)CHCH]*": 0.26, "cyclo[C(C)CCC(CC)CHCH]*": 0.17, "CHCHC*": 0.17}, "doubt": "For its gases to leave at 400 °C, the model's crowding has to weaken their binding: cyclo[C(C(CH2)(CH3))CHCHC(CH3)CHCH]'s by at least 1.2 eV. On a real face they may stay, or react in another way.", "one_of_its_routes": "Ru(cymene)(chd)(g) → Ru(s) + cyclo[C(C(CH2)(CH3))CHCHC(CH3)CHCH](g) + C6H6(g) + 2 H2(g)", "steps": [{"step": "Ru(cymene)(chd)(g) → Ru(cymene)(chd)*", "values": "as above"}, {"step": "Ru(cymene)(chd)* → Ru(cyclo[CH2CHCHCHCHCH])(cymene)* + H*", "values": "as above"}, {"step": "Ru(cyclo[CH2CHCHCHCHCH])(cymene)* → Ru(cymene)* + cyclo[CH2CHCHCHCHCH]*", "values": "as above"}, {"step": "Ru(cymene)* → Ru(cyclo[C(CH(CH2)(CH3))CHCHC(CH3)CHCH])* + H*", "values": "as above"}, {"step": "Ru(cyclo[C(CH(CH2)(CH3))CHCHC(CH3)CHCH])* → Ru* + cyclo[C(CH(CH2)(CH3))CHCHC(CH3)CHCH]*", "values": "as above"}, {"step": "cyclo[C(CH(CH2)(CH3))CHCHC(CH3)CHCH]* → cyclo[C(C(CH2)(CH3))CHCHC(CH3)CHCH]* + H*", "values": "as above"}, {"step": "cyclo[C(C(CH2)(CH3))CHCHC(CH3)CHCH]* → cyclo[C(C(CH2)(CH3))CHCHC(CH3)CHCH](g)", "values": "as above"}, {"step": "cyclo[CH2CHCHCHCHCH]* → C6H6* + H*", "values": "as above"}, {"step": "C6H6* → C6H6(g)", "values": "as above"}, {"step": "2 H* → H2*, with no saddle by assumption", "times": "2", "values": "as above"}, {"step": "H2* → H2(g)", "times": "2", "values": "as above"}, {"step": "Ru* → Ru(s)", "values": "as above"}]}, "by_thermodynamics": {"about": "Each reactant's most favourable overall reaction by itself or with the film, whatever its rate, among the calculated solids and this network's gases, by rev-vdW-DF2's free energy at 300 °C.", "Ru(cymene)(chd)": {"reaction": "Ru(cymene)(chd)(g) → Ru(s) + 21/2 C(s) + 11/2 CH4(g)", "electronic energy, and free energy at 200, 300 and 400 °C with each gas at 1 bar, in eV": {"rev-vdW-DF2": [-5.54, -8.63, -9.2, -9.75], "r²SCAN+rVV10": [-5.69, -8.79, -9.35, -9.9], "optB88-vdW": [-5.72, -8.81, -9.38, -9.93], "RPBE": [-4.89, -7.99, -8.55, -9.1]}, "agreement": "The functionals agree on the sign at 300 °C, where they differ by up to 0.83 eV, or 9% of its mean size."}, "NH3": {"reaction": "NH3(g) → 3/2 H2(g) + 1/2 N2(g)", "electronic energy, and free energy at 200, 300 and 400 °C with each gas at 1 bar, in eV": {"rev-vdW-DF2": [0.84, -0.01, -0.12, -0.24], "r²SCAN+rVV10": [0.99, 0.14, 0.03, -0.09], "optB88-vdW": [0.77, -0.08, -0.19, -0.31], "RPBE": [0.8, -0.05, -0.16, -0.28]}, "agreement": "The functionals disagree on the sign at 300 °C, where they differ by up to 0.22 eV, or 176% of its mean size."}}, "decomposition_in_the_gas": {"method": "Single points in Gaussian bases in our DFT code, on PBE0-D3(BJ) structures, for the single steps that a search with the learned potential OrbMol-v2 found likeliest. Saddles have transition-state theory's rates, and bonds that break without one a ceiling, from rejoining at every collision. The rates are for 10 Pa of the vapour in 100 Pa of N2, and are forward ones alone, so less is lost where the products rejoin. Surfaces, chains and routes of several steps aren't counted, and can be far faster. Against 5 measured rates of silanes' and aluminium alkyls' eliminations at high pressure, the rates were off by a mean factor of 18.1 in ωB97M-V, 19.8 in PBE0-D3(BJ) and 86.0 in r²SCAN-D4. As free-energy barriers, in ωB97M-V, 8 differences between them of over 0.2 eV (0.68 on average) were 29% off, and 100% had the right sign. So ωB97M-V missed our pass mark (tenfold, with differences under 50% off and 85% right in sign). No transition metal's rate was checked, nor the slowing at low pressure. These rates aren't in the simulation.", "Ru(cymene)(chd)": {"fastest_at_400_°C": "Ru(cymene)(chd) → Ru(chd) + cymene", "doubts": ["A cyclic diene can pass its hydrogens to the metal and on to another ligand, or lose them as H2, in several steps, which the total lacks.", "Some of these results are doubtful; see the notes after them."], "log10 of a ceiling on the calculated channels' forward rate per second at 200, 300 and 400 °C": {"ωB97M-V": [-13.9, -7.8, -3.6], "PBE0-D3(BJ)": [-13.5, -7.5, -3.4], "r²SCAN-D4": [-11.9, -6.4, -2.5], "ωB97M(2)": [-17.7, -11.2, -6.6]}, "notes_on_the_results": {"doubts": ["ωB97M-V's energy of Ru(cymene)(chd) → Ru(chd) + cymene is 34 kJ/mol below CCSD(T)'s 356 (both electronic), so the main value is unsure.", "The energy of Ru(cymene)(chd) → Ru(chd) + cymene by ωB97M(2) lies 53 kJ/mol outside the other functionals' 318 to 325 (all electronic). Either side may be wrong."]}}, "NH3": {"fastest_at_400_°C": "NH3 → NH2 + H", "log10 of a ceiling on the calculated channels' forward rate per second at 200, 300 and 400 °C": {"ωB97M-V": [-38.2, -29.6, -23.6], "PBE0-D3(BJ)": [-36.8, -28.6, -22.7], "r²SCAN-D4": [-36.3, -28.1, -22.3], "ωB97M(2)": [-38.4, -29.8, -23.8], "CCSD(T)": [-37.9, -29.4, -23.5]}}}}, "simulated_growth": {"about": "Simulated every 25 °C. Growth is the metal's atoms a nm² in the last cycle, and counts from 0.15. That deposit may then still be changing, by tenfold or more. What one reactant deposits otherwise is named at about that share, and etching is a net loss of the metal. Such rates assume an endless supply of gas. Self-limited growth needn't be saturated, since the cycle may clear the residues that stop a reactant by itself. A window is where growth is self-limited, the metal's share of the deposit is within 9 at.% of the film's, the precursor doesn't go on depositing with its residues, and no foreign solid is named. One is named only if it's favoured at the end of every dose (in unlimited growth, of the precursor's), among the elements and the incomplete set of compounds, nearly all binary, that were calculated. The face also has to hold over one atom a nm² of each of its foreign elements, even if only in whole ligands, so a solid may be favoured within a window too. Of several, the one that gains most for each of its atoms is named, though another may be more stable. Wherever growth passed those tests as self-limited, up to five cycles were also run with the precursor's dose 100 times as long, and likewise with that of any co-reactant with Al or Zn. The precursor's part of a deposit is its metal, and that co-reactant's is all the rest. Unless that part was then under 4.5 atoms a nm², or under 7.5 times the usual growth, whole runs followed with the dose 10 and 100 times as long, and one that swings gives its mean. A rise from one length to the next is steep if each usual dose's length adds over 0.15 atoms a nm², and over a quarter of the usual growth. Growth doesn't count as self-limited where that part passes 45 atoms a nm² (80 for the precursor on a metal, with a co-reactant of Si or B, or with one of Al or Zn where the precursor alone deposits under 0.15) with or after a steep rise, even if it then levels off. Where the hundredfold dose gave under 45, but over 13.5 and over 22.5 times the usual growth, a dose 1,000 times as long was run too, which counts only if its own rise is steep. All those runs start from the clean face, which a longer dose can poison sooner, so a rise can be missed. The amounts are given up to 400 °C, and not for the further runs. All four functionals put every checked deposition from a halide, a carbonyl or RuO4 too far uphill, by about half of its enthalpy's mean size, so a lack of growth, or etching, may be false even where they agree.", "doubt": "In the model all sites are alike, and each fragment and top has the best place that was found, so on this face every site can act as the step's edge, and the terraces have no paths of their own. As the precursor lands, a ligand already lets go of much of its hold on the metal, so its binding includes that, and its first barriers aren't those of the whole molecule. Whether a search finds such a form is partly chance, and can make similar precursors' binding differ by over 2 eV. The precursor's carbon has no sink in the model's main runs, so any that stays shuts the face, and limits the growth by assumption. A lack of deposition by the precursor alone, or a window's upper end, is therefore no sign that it's stable. In the other limit, if its carbon can also become graphite with no barrier, which may be too easy, the precursor alone first goes on depositing at 225 °C in rev-vdW-DF2. Only bare C atoms and chains become graphite, so any other fragments can jam the face, and delay that by over 100 K. Growth counts as self-limited at 575 to 650 °C in rev-vdW-DF2, though it's unlimited at a lower temperature. Only thresholds tell the two apart, so it may still rise in step with the dose. A functional was run so long at one temperature at most, so growth may start late at others too.", "rev-vdW-DF2": {"°C": [100, 150, 250, 300, 350, 400], "Ru in a cycle": [0, 0.51, 0, 0, 6.5, 7.4, 33], "Ru from the precursor alone, with no sink for its carbon": [0.013, 0, 0, 0, 0, 0, 0], "Ru from the precursor alone, if its residues can form solids, and its carbon graphite, with no barrier": [0.015, 0, 0, 6.3, 9.8, 0.59, 5.2], "still_changing_in_the_last_cycle": "150, 300 and 400 to 425 °C", "earlier_cycles_that_did_grow_where_the_last_doesn't,_if_ten_or_more": {"100 °C": 10, "125 °C": 15}, "C left in broken ligands by its first dose": [16, 18, 21, 20, 20, 21, 20], "at_125_°C_where_the_cycles_give_no_growth": {"left_on_each_nm2": {"N*": 4.6, "H*": 3.6, "CHCHC*": 2.8, "cyclo[C(C(C)(CH2))CCC(CH2)CHCH]*": 0.49}}}, "r²SCAN+rVV10": {"°C": [100, 150, 250, 300, 350, 400], "Ru in a cycle": [0, 0.0081, 0, 0, 0, 1.2, 8.7], "Ru from the precursor alone, with no sink for its carbon": [0.021, 0.026, 0, 0, 0, 0, 0], "Ru from the precursor alone, if its residues can form solids, and its carbon graphite, with no barrier": [0.021, 0, 0, 0.082, 1.8, 3.3, 5.5], "still_changing_in_the_last_cycle": "150, 350 to 375 and 450 to 475 °C", "earlier_cycles_that_did_grow_where_the_last_doesn't,_if_ten_or_more": {"150 °C": 12}, "C left in broken ligands by its first dose": [16, 17, 21, 21, 20, 20, 20], "at_325_°C_where_the_cycles_give_no_growth": {"left_on_each_nm2": {"N*": 2.4, "CCHCHCC*": 1.2, "CC(C)CHCHCC*": 0.86, "CHCHC*": 0.7}, "Ru in a cycle, as the mean of the last 20 of 200 more": 0.7, "most_limiting_step": "None was confirmed. Making CHCHC* → CHC* + CH* ten times faster both ways raises the growth a few cycles later from 0.0016 to 3.9, the most of 40 tried that pile up no residue, but that gain fades. No other step was followed so long."}}, "optB88-vdW": {"°C": [100, 150, 250, 300, 350, 400], "Ru in a cycle": [0, 0, 29, 150, 65, 180, 1000], "Ru from the precursor alone, with no sink for its carbon": [0.022, 0, 34, 8.8, 0, 0, 0], "Ru from the precursor alone, if its residues can form solids, and its carbon graphite, with no barrier": [0.025, 0, 18, 150, 11000], "still_changing_in_the_last_cycle": "200 to 300 °C", "C left in broken ligands by its first dose": [16, 16, 16, 17, 19, 20, 20], "at_150_°C_where_the_cycles_give_no_growth": {"left_on_each_nm2": {"N*": 4.5, "CHCHC*": 1.0, "CC(C)CHCHCC*": 0.96, "CHCC*": 0.79}}}, "RPBE": {"°C": [100, 150, 250, 300, 350, 400], "Ru in a cycle": [0.098, 1.4, 35, 760, 5700, 8000, 17000], "Ru from the precursor alone, with no sink for its carbon": [0.094, 1.9, 45, 580, 500, 32, 10], "Ru from the precursor alone, if its residues can form solids, and its carbon graphite, with no barrier": [0.088, 6.3, 180, 3800, 31000, 93000, 74000], "still_changing_in_the_last_cycle": "325 °C", "earlier_cycles_that_did_grow_where_the_last_doesn't,_if_ten_or_more": {"75 °C": 12}, "C left in broken ligands by its first dose": [14, 8.3, 7.2, 6.5, 6.2, 8.5, 12], "at_100_°C_where_the_cycles_give_no_growth": {"left_on_each_nm2": {"N*": 5.6, "CC(C)CHCHCC*": 1.6, "CHCC*": 1.2, "C2*": 0.35}, "most_limiting_step": "Ru(cyclo[C(CH(CH2)(CH3))CHCHC(CH3)CHCH])* → Ru* + cyclo[C(CH(CH2)(CH3))CHCHC(CH3)CHCH]*, in the dose and purge of Ru(cymene)(chd). Made ten times faster both ways, it raises the growth a few cycles later from 0.098 to 0.23, the most of 14 tried that pile up no residue. It makes a bare adatom, which real growth may not need."}}, "rev-vdW-DF2, if every adsorbate crowds every other": {"50 to 100 °C": "no growth of Ru, with solid C favoured", "125 °C": "growth, with solid C favoured; the deposit rises steeply with a longer dose of Ru(cymene)(chd), to several layers", "150 to 175 °C": "unlimited growth, with solid C favoured", "200 °C": "self-limited growth, with solid C favoured", "225 °C": "unlimited growth, with solid C favoured", "250 to 275 °C": "self-limited growth, with solid C favoured", "300 to 550 °C": "no growth of Ru, with solid C favoured", "575 to 650 °C": "unlimited growth, with solid C favoured"}}, "one_simulated_cycle": {"about": "Cycle 100 of rev-vdW-DF2's simulation at 325 °C, on each nm². Only the largest amounts are given.", "doses": [{"dose": "Ru(cymene)(chd)", "gases_given_off_less_taken_up": {"H2(g)": 7.7, "Ru(cymene)(chd)(g)": -3.9, "C6H6(g)": 3.9, "cyclo[C(C(CH2)(CH3))CHCHC(CH3)CHCH](g)": 3.9, "N2(g)": 0.14}, "left_after_its_purge": {"C2*": 3.7, "CC(C)CHCHCC*": 1.3, "N*": 1.1, "CCHCHCC*": 0.42}}, {"dose": "NH3", "gases_given_off_less_taken_up": {"H2(g)": 170000, "NH3(g)": -110000, "N2(g)": 56000, "HCN(g)": 0.0058}, "left_after_its_purge": {"C2*": 3.7, "N*": 1.4, "CC(C)CHCHCC*": 1.3, "CCHCHCC*": 0.41}}]}, "simulated_window_up_to_400_°C": {"rev-vdW-DF2": "none", "r²SCAN+rVV10": "none", "optB88-vdW": "none", "RPBE": "none", "agreement": "No functional has one.", "rev-vdW-DF2, if every adsorbate crowds every other": "none", "self-limited growth, without the window's other conditions": {"rev-vdW-DF2": "150 and 300 to 375 °C", "r²SCAN+rVV10": "350 to 400 °C", "optB88-vdW": "none", "RPBE": "none"}}}